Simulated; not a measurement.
{"material": "amorphous SiO₂/largely crystalline HfO₂ with an oxide layer of 50% Ba and 50% Ga", "family": "dipole layers between amorphous silica and largely crystalline hafnia", "design": {"dopant": "Ga", "codopant": "Ba", "share": 50}, "added_cations_1e14_per_cm2": {"Ba": 3.63, "Ga": 3.63}, "method": "Learned potentials made this structure. NEP89 quenched the two films, and PET-MAD relaxed them, and then, with every mass set to 25 u, melted the middle of the stack at 5000 K, held it at 3200 K for 4.5 ps, cooled it to 1400 K in 9 ps and then to 100 K, and relaxed it. r²SCAN at 500 eV (PAW, Γ point, dipole correction) then relaxed it for up to 12 steps, towards 0.12 eV/Å. Atoms tagged 0 stayed where the potentials put them, and those tagged 2 moved as one body. The undoped stacks' and crystalline oxides' values were calculated beforehand in the DFT code, with the same PAW files. A threshold shift is the vacuum step of a blank, which is the same stack with a layer of HfO₂, less this stack's.", "check_against_measurements": "This method missed its check: for six elements, differences between mean shifts were 0.32 V off, where 0.25 was allowed and predicting no change gives 0.44. That supports a large change's direction, and not its size. The other quantities are unchecked. No measured shift was compared for Ba. No measured shift was compared for Ga.", "limits": "There is no silicon channel, gate metal or fixed charge, and the layer was put at the interface by hand. The potentials have no explicit long-range electrostatics. PET-MAD's energies favour large dipoles more than r²SCAN's do, so it probably exaggerates differences between layers. The slab's free faces can set its gap. The melt's height is fixed by an assumed volume for each oxide, which the added thickness mostly repeats.", "note": "This is one small glass. Its step scatters from glass to glass by 0.6 to 1.2 V, depending on the layer, so only the mean of many is a prediction. A state's shares are as the DFT code divides it among the atoms, and another division would give other shares.", "zero_of_the_shifts": "The blank only adds HfO₂ to HfO₂, which should shift nothing, yet its vacuum step lies 0.26 ± 0.05 V from that of the stack with no layer, for an unknown cause. So the zero of these shifts is unsure by about that much, and those from the blank were mostly more negative than the measured ones.", "threshold_shift_of_all_cells_V": {"mean": -0.695, "standard_error": 0.082, "cells": 128, "mean_from_the_stack_with_no_layer": -0.43}, "r2SCAN": {"vacuum_step_hafnia_less_silica_eV": -0.657, "slab_gap_eV": 3.477, "highest_filled_state_shares": {"Si": 0.0, "O": 0.94, "Hf": 0.02, "Ba": 0.02, "Ga": 0.02}, "lowest_empty_state_shares": {"Si": 0.09, "O": 0.62, "Hf": 0.13, "Ba": 0.11, "Ga": 0.04}, "threshold_shift_V": -1.138, "largest_force_left_eV_per_angstrom": 0.095, "dopants": {"Ba": {"effective_coordination_number": 4.39, "oxygen_bond_angstrom": 2.663, "share_of_its_oxygens_on_Si": 0.21, "share_of_its_oxygens_on_Hf": 0.64}, "Ga": {"effective_coordination_number": 4.33, "oxygen_bond_angstrom": 1.884, "share_of_its_oxygens_on_Si": 0.25, "share_of_its_oxygens_on_Hf": 0.56}}, "Si_O_Si_bridges": 44, "oxygens_on_one_Si": 8, "O_O_bonds": 0}, "structure_from_the_learned_potentials": {"cell_angstrom": [10.5, 10.5, 29.0], "elements": "Si O O Si O O Si O O O O O O O O O O O Si Si O Si O O O O Si Si O O Si O O Si Si O Si O Si Si O O O O Si Si O O O O O O O Si Si O O O Si Si Si O O Si O O O Si O O O Si O O O O Hf O O O O Hf O O O O Hf O O O O O O Hf O Hf O O Hf O O O O Hf Hf Hf Hf Hf O Hf Hf Hf Hf O Hf Hf Hf O Hf O O O O Hf O Hf O O O O O O O O O O Hf O O Hf O Hf O O Ba O Ga O O Ba Ga O Ga O O O Ga O O O Ba Ba", "tags": "001001101000110110010000100110111011001001111000011011011100100101110101111211211112112222121222212212221121211121221122111221112212122211222112111111111111111111", "positions_angstrom": [[9.808, 4.388, 5.977], [6.827, 3.411, 7.77], [7.993, 9.371, 11.455], [0.954, 9.727, 6.424], [6.502, 7.398, 5.428], [2.331, 9.739, 11.225], [2.964, 4.453, 9.197], [2.878, 5.903, 8.333], [8.498, 7.543, 9.731], [0.759, 0.532, 5.438], [5.803, 4.938, 5.98], [9.678, 7.114, 7.432], [4.948, 6.928, 9.86], [3.074, 4.444, 10.8], [9.866, 4.404, 7.591], [3.073, 8.389, 9.126], [9.084, 1.295, 11.958], [4.779, 7.23, 7.265], [6.358, 0.833, 6.412], [7.921, 0.193, 12.408], [8.28, 4.0, 5.582], [10.03, 7.358, 5.869], [0.396, 3.266, 5.484], [7.738, 0.859, 7.311], [6.213, 4.75, 10.152], [0.888, 8.255, 5.743], [6.811, 3.658, 6.174], [8.222, 7.812, 11.286], [3.809, 1.299, 11.566], [4.859, 0.7, 7.128], [0.021, 4.182, 9.052], [0.5, 8.284, 9.775], [5.233, 3.086, 12.622], [3.263, 0.778, 7.562], [5.832, 3.54, 9.101], [1.78, 7.124, 11.366], [3.914, 7.117, 8.608], [10.159, 9.804, 7.446], [5.368, 1.878, 11.58], [6.037, 6.415, 6.623], [4.265, 3.652, 8.589], [9.647, 7.234, 11.904], [5.892, 2.214, 10.063], [1.555, 3.742, 8.821], [2.03, 8.429, 10.342], [0.844, 1.93, 6.289], [7.196, 6.24, 7.782], [6.655, 10.052, 5.431], [10.175, 5.834, 5.302], [1.067, 1.423, 10.888], [10.494, 5.553, 9.96], [2.39, 1.992, 6.852], [9.143, 7.428, 17.561], [2.56, 0.777, 10.686], [7.415, 8.677, 5.825], [6.985, 6.888, 11.66], [9.767, 3.116, 10.041], [3.06, 0.868, 9.163], [9.21, 0.554, 7.958], [8.287, 7.394, 8.2], [9.95, 1.601, 10.607], [6.299, 2.237, 5.567], [8.869, 8.301, 5.181], [10.162, 6.383, 16.795], [10.222, 1.77, 7.489], [4.858, 5.904, 12.345], [6.42, 0.803, 12.21], [5.72, 6.075, 11.004], [7.6, 8.695, 7.468], [9.262, 0.566, 9.561], [2.43, 9.941, 7.092], [0.245, 6.944, 10.705], [4.267, 3.002, 18.021], [1.063, 8.528, 18.222], [6.107, 5.552, 20.169], [6.241, 9.051, 23.808], [6.037, 4.308, 18.372], [9.796, 0.218, 20.076], [2.742, 9.053, 23.81], [9.692, 8.088, 19.944], [8.366, 2.64, 17.932], [9.736, 4.182, 18.625], [1.042, 3.216, 18.167], [4.487, 6.648, 21.805], [2.936, 8.933, 16.136], [1.784, 1.046, 15.169], [4.486, 2.65, 23.382], [9.739, 6.612, 23.766], [0.989, 9.372, 21.996], [2.739, 3.799, 23.819], [4.376, 5.556, 18.175], [6.237, 1.357, 23.752], [9.718, 2.723, 20.006], [2.74, 10.488, 22.276], [0.981, 1.402, 21.797], [6.241, 10.488, 22.28], [4.485, 1.397, 21.796], [2.76, 2.792, 20.048], [9.74, 10.492, 22.282], [9.741, 9.055, 23.814], [4.6, 8.177, 17.996], [4.49, 9.37, 21.99], [7.99, 1.401, 21.8], [4.491, 7.904, 23.386], [0.994, 1.642, 19.687], [7.94, 1.415, 19.674], [0.987, 2.65, 23.386], [2.74, 4.193, 18.659], [6.234, 3.799, 23.809], [1.024, 7.088, 19.728], [8.097, 6.825, 19.685], [9.79, 9.492, 18.312], [7.992, 7.904, 23.387], [4.637, 0.227, 18.06], [6.237, 5.239, 22.285], [2.738, 5.239, 22.292], [4.62, 6.979, 19.66], [6.387, 4.228, 16.384], [0.99, 7.906, 23.391], [9.737, 1.36, 23.757], [2.867, 8.026, 19.81], [7.905, 5.177, 18.541], [2.696, 0.274, 19.94], [9.739, 5.242, 22.293], [7.992, 6.65, 21.804], [2.958, 9.355, 18.064], [7.858, 10.355, 18.332], [6.185, 0.309, 20.218], [7.99, 4.124, 21.999], [7.993, 9.373, 21.994], [2.613, 5.53, 20.139], [2.74, 6.611, 23.763], [9.598, 10.12, 16.236], [2.735, 1.357, 23.747], [0.988, 4.126, 22.004], [6.242, 6.608, 23.757], [7.995, 3.045, 16.075], [2.993, 4.208, 14.048], [4.485, 4.121, 21.994], [7.987, 2.653, 23.386], [9.737, 3.801, 23.819], [4.505, 1.517, 19.628], [0.706, 0.608, 17.939], [0.985, 6.653, 21.809], [4.83, 7.239, 15.633], [6.285, 2.727, 19.6], [3.873, 4.379, 12.491], [0.776, 5.848, 18.024], [6.569, 9.078, 16.286], [0.597, 4.4, 14.18], [7.798, 10.272, 15.627], [9.868, 5.517, 20.172], [6.157, 9.451, 18.101], [8.236, 10.116, 13.852], [9.502, 4.867, 16.527], [9.769, 2.466, 15.327], [0.296, 1.166, 16.148], [6.525, 8.034, 19.424], [6.976, 1.449, 15.652], [0.379, 6.82, 15.446], [1.077, 9.094, 14.411], [4.192, 2.036, 15.286]]}, "structure_after_r2SCAN": {"cell_angstrom": [10.5, 10.5, 29.0], "elements": "Si O O Si O O Si O O O O O O O O O O O Si Si O Si O O O O Si Si O O Si O O Si Si O Si O Si Si O O O O Si Si O O O O O O O Si Si O O O Si Si Si O O Si O O O Si O O O Si O O O O Hf O O O O Hf O O O O Hf O O O O O O Hf O Hf O O Hf O O O O Hf Hf Hf Hf Hf O Hf Hf Hf Hf O Hf Hf Hf O Hf O O O O Hf O Hf O O O O O O O O O O Hf O O Hf O Hf O O Ba O Ga O O Ba Ga O Ga O O O Ga O O O Ba Ba", "tags": "001001101000110110010000100110111011001001111000011011011100100101110101111211211112112222121222212212221121211121221122111221112212122211222112111111111111111111", "positions_angstrom": [[9.808, 4.388, 5.977], [6.827, 3.411, 7.77], [7.938, 9.39, 11.238], [0.954, 9.727, 6.424], [6.502, 7.398, 5.428], [2.306, 9.763, 11.192], [2.959, 4.454, 9.183], [2.878, 5.903, 8.333], [8.556, 7.452, 9.724], [0.759, 0.532, 5.438], [5.803, 4.938, 5.98], [9.678, 7.114, 7.432], [4.971, 6.937, 9.833], [3.063, 4.471, 10.775], [9.866, 4.404, 7.591], [3.091, 8.403, 9.117], [8.986, 1.292, 11.903], [4.779, 7.23, 7.265], [6.358, 0.833, 6.412], [7.811, 0.166, 12.259], [8.28, 4.0, 5.582], [10.03, 7.358, 5.869], [0.396, 3.266, 5.484], [7.738, 0.859, 7.311], [6.222, 4.752, 10.134], [0.888, 8.255, 5.743], [6.811, 3.658, 6.174], [8.216, 7.828, 11.25], [3.735, 1.372, 11.557], [4.859, 0.7, 7.128], [0.022, 4.19, 9.052], [0.507, 8.309, 9.718], [5.245, 3.142, 12.533], [3.263, 0.778, 7.562], [5.829, 3.547, 9.092], [1.769, 7.146, 11.323], [3.914, 7.117, 8.608], [10.159, 9.804, 7.446], [5.311, 1.905, 11.526], [6.037, 6.415, 6.623], [4.265, 3.652, 8.589], [9.659, 7.312, 11.878], [5.863, 2.204, 10.013], [1.55, 3.736, 8.812], [2.029, 8.447, 10.312], [0.844, 1.93, 6.289], [7.196, 6.24, 7.782], [6.655, 10.052, 5.431], [10.175, 5.834, 5.302], [1.015, 1.429, 10.875], [10.506, 5.556, 9.97], [2.39, 1.992, 6.852], [8.901, 7.719, 17.038], [2.515, 0.81, 10.672], [7.415, 8.677, 5.825], [7.004, 6.88, 11.633], [9.742, 3.132, 10.027], [3.041, 0.879, 9.155], [9.21, 0.554, 7.958], [8.287, 7.394, 8.2], [9.905, 1.617, 10.598], [6.299, 2.237, 5.567], [8.869, 8.301, 5.181], [9.915, 6.667, 16.279], [10.222, 1.77, 7.489], [4.85, 5.946, 12.308], [6.31, 0.757, 12.087], [5.729, 6.079, 10.982], [7.6, 8.695, 7.468], [9.255, 0.568, 9.548], [2.43, 9.941, 7.092], [0.228, 6.981, 10.661], [4.021, 3.344, 17.536], [0.805, 8.764, 17.683], [5.822, 5.84, 19.642], [5.979, 9.357, 23.28], [5.776, 4.616, 17.858], [9.572, 0.539, 19.545], [2.481, 9.36, 23.282], [9.434, 8.39, 19.436], [8.124, 2.934, 17.413], [9.472, 4.486, 18.101], [0.779, 3.501, 17.628], [4.226, 6.954, 21.277], [2.721, 9.286, 15.697], [1.543, 1.316, 14.641], [4.224, 2.956, 22.853], [9.477, 6.918, 23.238], [0.728, 9.679, 21.468], [2.478, 4.105, 23.291], [4.123, 5.909, 17.615], [5.975, 1.664, 23.224], [9.464, 3.035, 19.489], [2.478, 10.794, 21.748], [0.72, 1.709, 21.268], [5.98, 10.795, 21.751], [4.224, 1.704, 21.268], [2.491, 3.129, 19.512], [9.479, 10.798, 21.754], [9.479, 9.362, 23.286], [4.329, 8.586, 17.629], [4.229, 9.677, 21.462], [7.728, 1.708, 21.272], [4.229, 8.21, 22.858], [0.756, 1.966, 19.177], [7.706, 1.747, 19.139], [0.725, 2.956, 22.858], [2.468, 4.522, 18.102], [5.972, 4.105, 23.281], [0.758, 7.368, 19.213], [7.843, 7.128, 19.168], [9.59, 9.791, 17.843], [7.73, 8.211, 22.859], [4.311, 0.632, 17.526], [5.976, 5.545, 21.757], [2.476, 5.546, 21.764], [4.325, 7.278, 19.167], [6.166, 4.502, 15.896], [0.728, 8.213, 22.863], [9.476, 1.666, 23.229], [2.56, 8.335, 19.346], [7.648, 5.475, 18.041], [2.453, 0.591, 19.483], [9.478, 5.548, 21.765], [7.731, 6.957, 21.276], [2.649, 9.702, 17.627], [7.647, 10.685, 17.809], [5.906, 0.56, 19.626], [7.728, 4.431, 21.471], [7.732, 9.679, 21.466], [2.369, 5.832, 19.599], [2.478, 6.918, 23.234], [9.43, 10.437, 15.834], [2.474, 1.663, 23.219], [0.727, 4.432, 21.476], [5.981, 6.915, 23.229], [7.766, 3.328, 15.546], [2.913, 4.299, 13.966], [4.223, 4.428, 21.466], [7.726, 2.959, 22.858], [9.475, 4.108, 23.29], [4.232, 1.87, 19.117], [0.64, 0.851, 17.456], [0.724, 6.959, 21.28], [4.631, 7.533, 15.294], [6.041, 3.019, 19.087], [3.863, 4.423, 12.472], [0.519, 6.112, 17.503], [6.26, 9.401, 15.971], [0.509, 4.607, 13.83], [7.584, 10.494, 15.369], [9.616, 5.818, 19.648], [5.872, 9.831, 17.789], [8.066, 9.986, 13.656], [9.228, 5.168, 16.01], [9.585, 2.763, 14.896], [0.117, 1.463, 15.685], [6.274, 8.322, 18.984], [6.834, 1.681, 15.149], [0.186, 7.06, 14.951], [0.834, 9.35, 14.019], [4.0, 2.007, 15.073]]}, "run_times": ["melt and quench of 2 cells with the learned potential PET-MAD, 64 runs (162 atoms): 2,363 to 5,085 s each on 4 vCPUs (AMD EPYC, Intel Xeon).", "r²SCAN relaxation, 128 runs (162 atoms): 105 to 721 s each on 16 vCPUs (AMD EPYC, Intel Xeon).", "HSE06 single point, 4 runs (162 atoms): 420 to 1,134 s each on 16 vCPUs (AMD EPYC, Intel Xeon)."]}